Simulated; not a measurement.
{"formula": "Zr6ON2", "space_group": "Pnnm", "property": "orbital make-up of the electronic states", "method": {"name": "r²SCAN, with Löwdin's projections of the states", "program": "our DFT code", "known_error": "In our tests on 61 crystals, our DFT code and VASP agreed within 0.05 eV on a centre and 1 point on a share nine times in ten, but another choice of orbitals often changes a share by 10 to 60% of itself, and typically moves a centre by 0.1 eV, or by 0.3 for an early metal's d and 0.7 for a metal's p."}, "notes": ["Our DFT code projects the states on free atoms' orbitals, made orthogonal by Löwdin's method, and our own script averages over energy, so counts and shares are approximate.", "A shell's centre is the mean energy of the middle 80% of its filled states, over all its element's atoms, and its marks are the means around their 10% and 90% points. Its count includes its share of the bonds, so a formally empty shell has one too.", "What a shell has below the lowest energy that is counted, as in the 2s bands of N, O and F, is left out, so its count can be short.", "Energies are from the Fermi level, and states are counted down to −12 eV. A shell may have gaps between its marks, so its centre is a mean and needn't be a level. Weight in a distant band can pull a mark far out, and the centre too.", "Densities of states are of both spins, and are converged to about 5%, except beside narrow peaks and in dips. Those at the Fermi level are averaged over about 0.1 eV, so beside a steep edge they take in its tail.", "The rest of the states lies in shells that aren't named, such as most elements' outer s, or in no orbital, as between the atoms. Most metals' empty p shells aren't projected on, so their neighbours' counts and shares take in part of that weight."], "structure": {"cell": {"a": 5.198, "b": 5.662, "c": 9.851}, "sites": [["Zr", "4g", 0.2396, 0.3345, 0], ["Zr", "8h", 0.2515, 0.8352, 0.17], ["O", "2a", 0, 0, 0], ["N", "4f", 0, 0.5, 0.1643]], "relaxed_in": "r²SCAN", "starting_structure": "a calculated one from the Alexandria database"}, "values": {"filled_shells": {"Zr 4d": {"electrons_per_atom": 2.8, "centre_eV": -1.92, "lower_mark_eV": -5.7, "upper_mark_eV": -0.3}, "O 2p": {"electrons_per_atom": 4.8, "centre_eV": -6.94, "lower_mark_eV": -7.1, "upper_mark_eV": -5.5}, "N 2p": {"electrons_per_atom": 4.1, "centre_eV": -4.78, "lower_mark_eV": -5.5, "upper_mark_eV": -3.4}}, "states_at_the_fermi_level_per_eV_per_atom": 0.7, "mean_states_per_eV_per_atom_in_ranges_from_the_fermi_level": {"−1.5 to 0 eV": 0.82, "−0.3 to 0 eV": 0.8, "0 to 0.3 eV": 0.53, "0 to 1.5 eV": 0.43}, "shares_at_the_fermi_level_percent": {"Zr 4d": 82, "N 2p": 4, "O 2p": 2, "the rest": 12}, "states_at_the_fermi_level_per_eV_per_atom_of_its_element": {"Zr 4d": 0.86, "O 2p": 0.1, "N 2p": 0.13}}, "ground_state": {"method": "r²SCAN", "program": "our DFT code", "energy_above_hull_meV_per_atom": 35, "magnetic_order": "none"}, "notes_on_the_results": {"notes": ["Within 1.5 eV of the Fermi level the density of states, per eV and atom and averaged over about 0.1 eV, is highest (0.90) at −0.95 eV. It stays above half of that from −1.98 to +0.18 eV. Within 1.5 eV of the Fermi level it is lowest (0.33) at +0.60 eV."]}, "run_times": {"this_property": ["Our DFT code, r²SCAN single point with density of states (18 atoms, 196 k-points, 1,092-point k-mesh for the density of states): 37 s on 16 vCPUs (AMD EPYC)."]}}